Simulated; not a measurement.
{"formula": "La2Rh3Sn5", "space_group": "Ibam", "property": "Mössbauer parameters", "of": {"nucleus": "119Sn"}, "method": {"name": "r²SCAN", "program": "dft", "known_error": "In our tests its isomer shifts missed 27 measured ones by 0.12 mm/s on average, and its splittings were typically a quarter off, and too large for tin(II)."}, "notes": ["The parameters are for atoms at rest. Velocities are for the γ ray of 23.87 keV. The splitting has the sign of eQVzz, for the excited level's tabulated quadrupole moment Q of −132 mb (Stone, IAEA, INDC(NDS)-0833, 2021). A site's number counts its element's sites in the structure's order.", "The hyperfine field rests on the calculated magnetic order, leaves out its orbital and dipolar parts, and isn't given as a value. At Sb in Pd₂MnSb it was 15% too large (Phys. Rev. C 13, OSTI 7362589).", "The isomer shift is against CaSnO₃ or SnO₂, from the density at the nucleus by a straight line that is fitted to the measured shifts of 27 sites. How well it ranks similar crystals hasn't been tested.", "Spin–orbit coupling is left out, which can move the gradients at and beside Sn. In our tests it moved some heavy elements' by next to nothing, and Bi's in Bi₂Se₃ by over half.", "The gradients are those of the magnetic state, whose order, uneven filling of the orbitals or slight distortion can give a site a gradient or an asymmetry that the structure's symmetry forbids.", "Where the asymmetry is near 1, the signs and Vzz's axis say little."], "caution": "The crystal's structure or ground state is in some doubt; see the notes after the results.", "structure": {"cell": {"a": 10.927, "b": 12.909, "c": 6.456}, "sites": [["La", "8j", 0.2295, 0.3579, 0], ["Rh", "4a", 0, 0, 0.25], ["Rh", "8j", 0.1075, 0.6399, 0], ["Sn", "4b", 0.5, 0, 0.25], ["Sn", "8g", 0, 0.225, 0.25], ["Sn", "8j", 0.1642, 0.0891, 0]], "relaxed_in": "r²SCAN", "starting_structure": "a measured one from the Crystallography Open Database"}, "values": {"sites": {"Sn1": {"isomer_shift_mm_per_s": 1.73, "quadrupole_splitting_mm_per_s": -0.61, "Vzz_1e21_V_per_m2": 6.78, "asymmetry": 0.73, "Vzz_axis": "along c", "contact_hyperfine_field_T": null}, "Sn2": {"isomer_shift_mm_per_s": 1.8, "quadrupole_splitting_mm_per_s": -1.1, "Vzz_1e21_V_per_m2": 11.6, "asymmetry": 0.95, "Vzz_axis": "at 66° to its shortest bond (to Rh)", "contact_hyperfine_field_T": null}, "Sn3": {"isomer_shift_mm_per_s": 1.85, "quadrupole_splitting_mm_per_s": 1.51, "Vzz_1e21_V_per_m2": -18.0, "asymmetry": 0.2, "Vzz_axis": "at 20° to its shortest bond (to Rh)", "contact_hyperfine_field_T": null}}, "mean_isomer_shift_mm_per_s": 1.8}, "ground_state": {"method": "r²SCAN", "program": "dft", "energy_above_hull_meV_per_atom": 0, "magnetic_order": "antiferromagnetic", "kind_of_order_is_decided_in_this_method": false}, "notes_on_the_results": {"notes": ["At Sn1 the calculation gives a contact hyperfine field of zero.", "At Sn2 the calculation gives a contact hyperfine field of size 3.6 T.", "At Sn3 the calculation gives a contact hyperfine field of size 1.4 to 1.9 T.", "By Löwdin's projections, Sn1's valence shell holds 1.36 s and 2.70 p electrons, of which the p orbital along the axis of Vzz holds 0.84 electrons, and the two across it 0.93 each on average; Sn2's valence shell holds 1.34 s and 2.72 p electrons, of which the p orbital along the axis of Vzz holds 0.81 electrons, and the two across it 0.95 each on average; Sn3's valence shell holds 1.35 s and 2.73 p electrons, of which the p orbital along the axis of Vzz holds 1.02 electrons, and the two across it 0.86 each on average. These counts move charge from anions to cations, so they compare only between sites with like neighbours, and to about 0.03 electron. In our tests an imbalance of under 0.2 electron followed the gradient poorly. In a few test crystals an s electron was worth about +3.6 mm/s of shift, and a p electron −0.4.", "The remaining notes are on the crystal's structure and ground state.", "Learned potentials relaxed some other structures of this formula and put them higher, and DFT didn't calculate them, so one may still be lower.", "The magnetic order is undecided, since the lowest states are too close to rank with confidence. DFT often gives a metal weak moments that the real one lacks, so this one's may not be real."]}, "run_times": {"this_property": ["r²SCAN single point with electric field gradients, 2 runs (40 atoms, spin-polarised): 4.2 min (80 k-points) and 7.1 min (120 k-points) on 16 vCPUs (AMD EPYC).", "r²SCAN single point (40 atoms, 128 k-points, spin-polarised): 11 min on 16 vCPUs (AMD EPYC).", "Together these used 6.0 vCPU-hours."]}}